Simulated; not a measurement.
{"formula": "AgAuO2", "space_group": "P2_1/c", "property": "point defect", "of": {"defect": "Gd on Ag's site"}, "method": {"name": "r²SCAN supercell at one k-point, searched from several starting structures in PBEsol, relaxed in VASP, given its energies by single points in our DFT code, corrected for its size, and set against HSE06's band edges, with the 4f electrons of Gd held in the core, as many as Gd³⁺ has, but only in VASP", "program": "VASP 6.6.1 for the supercells' structures, with our DFT code for their energies, our DFT code for the band edges and the permittivity, and pydefect 0.10.1 for the correction", "known_error": "This sort of defect wasn't checked systematically, but donors' levels deeper than 0.1 eV were 0.4 eV from measured ones on average, and anion vacancies' 0.6 eV; any level at which the 4f shell of Gd gains or loses an electron is missing, and so is any charge that needs one; formation energies were 0.5 eV off for Schottky and Frenkel pairs, nearly all in halides, and a like calculation of neutral oxygen vacancies was 0.8 eV off. All those tests but the oxygen vacancies' had VASP's energies for the supercells, and not our DFT code's. The cells weren't relaxed again in our DFT code, which would usually change the energies only slightly."}, "notes": ["Charges from +2 to 0 were calculated, in a supercell of 64 atoms whose images lie 10.3 Å apart. There, at one mean-value k-point, away from Γ, VASP relaxed nine defect structures with PBEsol, and then, with r²SCAN, the best at each charge that the defect held. A relaxation stops, often at its first step in the second functional, once it is predicted to gain under 4 meV more in the first or 8 meV in the second, and that gain is counted. One that runs out of steps may have up to 50 meV left. The size correction (after Kumagai and Oba) uses a static permittivity of 8.6 to 17.8 by axis.", "Only the nearest neighbours are listed, so longer bonds may be left out.", "The remaining notes are on the crystal's structure and ground state.", "r²SCAN puts Cu's and Ag's filled d levels too high, so such a compound's gap is typically 0.8 to 1.5 eV too narrow, and can close."], "caution": "Some of these results are doubtful; see the notes after them.", "values": {"host_band_gap_eV": 1.81, "stable_charges": [2, 1], "further_charges_may_be_stable": true, "transition_levels": [{"charges": "+2/+1", "above_valence_band_eV": null, "below_conduction_band_eV": null}], "formation_energy_with_fermi_level_at_valence_band_top_eV": {"+2": 0.93, "+1": null}, "formation_energy_with_fermi_level_in_mid_gap_eV": 2.74, "growth_for_these_energies": {"chemical_potentials_from_elements_at_0_K_eV": {"Gd": -8.96, "Ag": -0.05}, "in_equilibrium_with": ["solid AgAu (structure by analogy)", "solid GdAuO₃ (structure by analogy)"]}}, "structure": {"cell": {"a": 5.663, "b": 3.852, "c": 5.478, "beta": 104.6}, "sites": [["Ag", "2a", 0, 0, 0], ["Au", "2d", 0.5, 0, 0.5], ["O", "4e", 0.3021, 0.2062, 0.7202]], "relaxed_in": "r²SCAN", "starting_structure": "a calculated one from the Materials Project"}, "ground_state": {"method": "r²SCAN", "program": "our DFT code", "energy_above_hull_meV_per_atom": 0, "magnetic_order": "none"}, "notes_on_the_results": {"notes": ["Aligned by the mean electrostatic potential, HSE06's valence-band top lies 0.76 eV below r²SCAN's, and its conduction-band bottom 0.30 eV above r²SCAN's, whose gap is 0.76 eV with the supercell's settings. These values leave out spin–orbit coupling, which widens the ground state's gap by 0.03 eV. Unless it is said below, a deep level stays put while those edges move, so its depth changes by that edge's shift.", "The formation energies and levels are from single points in our DFT code with r²SCAN, at the same k-point, on the structures that VASP relaxed: the perfect cell's and the defect's at a charge of +2. The elements' energies are our DFT code's too, as the chemical potentials are. The structures, the spins, the orbitals that decide which states count and the band masses are VASP's. So are r²SCAN's own gap and band edges above. In our DFT code, Gd's seven 4f electrons are in the valence, with their spins parallel to any others.", "The level (+2/+1) isn't settled: at a charge of +1, no state was found that holds its electron, but with a calculated band mass of 0.73 free-electron masses that would be bound too tightly for a hydrogen-like model. It isn't known whether the defect can turn negative.", "At a charge of +2, it has 4 O at 2.20 to 2.36 Å, where Ag had 2 O at 2.15 Å, and lies 0.8 Å off the site.", "By these energies the crystal can't form from O₂ at 1000 K and 1 bar (−1.10 eV for O), so the growth that needs the least of that gas is taken, whether or not it is the best.", "In VASP the 4f electrons of Gd are held in the core, so any band edge, level or trapping that they would bring is left out.", "These further numbers aren't settled. With a calculated band mass of 0.73 free-electron masses, a hydrogen-like model would bind the electron at a charge of +1 by roughly 0.33 eV, though it doesn't hold for so tight an orbit.", "Whether a charge more negative than +1 is stable isn't known, since that turns on an energy that this method can't give.", "These numbers aren't settled, and are only for information. With the Fermi level at the valence-band top, the formation energy came out at 2.49 eV or less at a charge of +1 and 4.22 eV or less at 0. A bound isn't a run's energy, but that of the next charge with a weakly bound carrier added.", "The remaining notes are on the crystal's structure and ground state.", "Only estimates put some other structures of this formula higher, so one may still be lower. They rest partly on a stored DFT result in VASP's r²SCAN, shifted by a fit to the scale of our DFT code's r²SCAN, and partly on a structure that a learned potential relaxed, and DFT didn't."]}, "run_times": {"this_property": ["Our DFT code, r²SCAN single point (8 atoms, 90 k-points): 6 s on 4 vCPUs (AMD EPYC).", "Our DFT code, HSE06 single point with band energies (8 atoms, 147 k-points, bands at 3 k-points): 68 s on 16 vCPUs (AMD EPYC).", "Our DFT code, r²SCAN single point with band energies (8 atoms, 160 k-points, bands at 4 k-points): 8 s on 4 vCPUs (AMD EPYC).", "Our DFT code, r²SCAN DFPT Γ-point phonons, permittivity and Born charges with their ground state (8 atoms, 210 k-points, further k-points of its own for the field's response): 49 s on 16 vCPUs (AMD EPYC).", "pydefect, finite-size charge corrections, 6 runs: 2 to 4 s each on 4 vCPUs (AMD EPYC), summing to 15 s.", "Our DFT code, r²SCAN single point, 2 runs (64 atoms, 1 k-point): 75 s and 2.4 min (spin-polarised, charged cell) on 4 vCPUs (Intel Xeon).", "Its runs, timed or not, include those on the perfect crystal, and any on an element, but not those behind its hull of competing phases."]}}